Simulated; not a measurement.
{"formula": "Ba2Ca2Bi2Se", "space_group": "I4/mmm", "property": "refractive index and optical absorption", "method": {"name": "r²SCAN+rVV10 by independent particles, moved to HSE06's gap, without excitons, local fields, phonons or spin–orbit coupling", "program": "dft", "known_error": "In our test on PbTe, whose gap spin–orbit coupling nearly closes, this method falsely made it a solar cell of 28% efficiency."}, "notes": ["If p, d or f levels of Bi form a band edge, spin–orbit coupling mixes them, which can shrink the spread between polarisations.", "The onsets share the error of HSE06's gap. In our tests on 56 compounds of Tl, Pb or Bi, HSE06 without spin–orbit coupling missed the measured gap by 0.5 eV on average, and was usually too wide.", "Coordinates of k are in the reciprocal axes of the conventional cell.", "The remaining notes are on the crystal's structure and ground state.", "The ground state's two gaps alone don't show whether spin–orbit coupling has inverted the bands.", "Without spin–orbit coupling, the gap in r²SCAN+rVV10 of a compound of Pb, Bi or Po can be far wider than the real one, as it is in PbTe and Bi₂Te₃.", "With spin–orbit coupling a gap in r²SCAN+rVV10 is usually too narrow, unless the bands are inverted, so it needn't be nearer the real one than the gap without."], "caution": "Some of these results are doubtful; see the notes after them.", "values": {"refractive_index_at_long_wavelengths": 3.11, "electronic_permittivity": 9.69, "refractive_index_at_589_nm": 3.84, "refractive_index_at_589_nm_by_polarisation": {"across c": 3.83, "along c": 3.93}, "birefringence_at_long_wavelengths": 0.172, "birefringence_at_589_nm": 0.095, "abbe_number": null, "onset_of_direct_absorption_at_1_per_μm_eV": 1.02, "onset_above_band_gap_eV": 0.08, "onset_of_direct_absorption_at_10_per_μm_eV": 1.75, "direct_absorption_at_589_nm_per_μm": 25, "efficiency_of_an_ideal_solar_cell_0.5_μm_thick_by_direct_absorption_percent": 27.8}, "structure": {"cell": {"a": 5.377, "c": 18.264}, "sites": [["Ba", "4e", 0, 0, 0.1759], ["Ca", "4c", 0, 0.5, 0], ["Bi", "4e", 0, 0, 0.3734], ["Se", "2a", 0, 0, 0]], "relaxed_in": "r²SCAN+rVV10", "starting_structure": "a calculated one from the Alexandria database"}, "ground_state": {"method": "r²SCAN+rVV10", "program": "dft", "energy_above_hull_meV_per_atom": 34, "magnetic_order": "none"}, "notes_on_the_results": {"notes": ["Spin–orbit coupling takes much of HSE06's gap, so this spectrum, which lacks it, may be far from the real one.", "Every transition is moved up by 0.20 eV, which makes the least direct gap 0.99 eV, as in HSE06. The band gap in HSE06 is 0.94 eV, and without phonons nothing is absorbed between the two.", "The transition across r²SCAN+rVV10's least direct gap, at the zone-boundary point k = (0, 0, 1), is allowed: its Kane energy 2|p|²/m is 2.48 eV, as a mean over polarisations (3.7 across c and 0.00 along c). That is summed over the 2 transitions within about 0.03 eV of the lowest.", "Some polarisation reaches 1 per μm at 1.01 eV, and at 1.41 eV all of them do, a spread of 0.40 eV. By axis, it is first reached at 1.01 eV across c and 1.41 eV along c.", "Up to 8 eV, the mean ε₂, smoothed, has peaks of 11 at 2.4 eV and 11 at 3.7 eV.", "Light of 589 nm lies above the direct gap, so the index there is the real part of a complex one, which we haven't tested and which can change fast with the wavelength. The mean index doesn't rise from 656 nm to 486, where it is 3.85 and 3.16, so it has no Abbe number.", "Sunlight (AM1.5G) offers 51.4 mA/cm² above the band gap of 0.94 eV, of which a film 500 nm thick on a mirror, with no reflection at its front, absorbs 46.4 by direct transitions. With only the radiative loss of a perfect absorber with that gap, a film's efficiency would be 27.8%.", "Spin–orbit coupling, which is left out, narrows the least direct gap by 0.56 eV, and may move the onsets by as much. A solar cell's efficiency could be far from this one.", "Spin–orbit coupling may invert these bands, which would make this spectrum's edge false."]}, "run_times": {"this_property": ["HSE06 single point with band energies (7 atoms, 75 k-points, bands at 2 k-points): 35 s on 16 vCPUs (AMD EPYC).", "r²SCAN+rVV10 single point with independent-particle optics, 2 runs (7 atoms, 147 k-points): 25 s (1 k-point for the optics, 33 empty bands) and 2.1 min (65 empty bands) on 4 vCPUs (AMD EPYC).", "Together these used 19 vCPU-minutes."]}}